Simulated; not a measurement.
{"material": "amorphous Hf₅₅Nb₂₅Mg₁₂Al₈ oxide", "family": "amorphous high-κ oxides", "design": {"base": "Hf", "second": "Mg", "second_percent": 12, "third": "Al", "third_percent": 8, "fourth": "Nb", "fourth_percent": 25, "nitrogen": 0}, "nominal_atomic_percent": {"Al": 2.7, "Hf": 18.55, "Mg": 4.05, "Nb": 8.43, "O": 66.27}, "method": "The learned potential PET-MAD-S 1.6 cooled 6 melts of about 102 atoms (starting temperature 4000 to 4500 K) at 88 to 99 K/ps, with its pressure corrected to DFT's, to 45% of their starting temperature, and then to 300 K in a few ps. r²SCAN+rVV10 then relaxed each glass's atoms and volume at 0 K. Springs kept the hot anions from pairing. So fast a quench leaves more disorder than a real glass has, and the composition may really crystallise or unmix. VASP then calculated the cells in r²SCAN+rVV10 at one k-point, without spin. A cell counts as relaxed if no force is over 0.15 eV/Å. A learned potential proposes how the ions follow a strain or a field, and directions in which it slides are pinned. That can leave one cell's modulus a fifth too high. The moduli are Voigt's averages, an upper bound. Neighbours are counted within 1.32 times the cation's usual distance to its three nearest anions, and their means are over the cations. The mean bond length averages each kind of bond's median. The formation energy is from the elements' crystals and molecules, whose runs had their own cutoff and k-meshes, with no correction. The electrons' responses are plain r²SCAN's. The spectrum is of independent electrons on a finer mesh, with the empty bands raised by HSE06's shift. Tauc's line is fitted where α is 30,000 to 200,000 per cm, and no gap is given where it ends well below the cells' lowest transitions. The index is at 633 nm, from ε∞ in a finite field, with that spectrum's dispersion.", "check_against_measurements": {"summary": "Against measurements on dense films and bulk glasses of oxides and oxynitrides, this method's mean error, and its root-mean-square error in a change, were: density 1% low and 5% (45 cases); Young's modulus 18% low and 21% (29 cases); index 1% high and 3% (34 cases); dielectric constant κ 3% low and 37% (76 cases); Tauc gap 13% low and 23% (31 cases, and 1 with no value). Over amorphous materials of all sorts, they were 1% high and 2% for 50 bond lengths, and 1% high and 13% for 53 coordination numbers. No formation energy or thermal conductivity was compared.", "properties": {"density": {"bar": "met", "least_change_taken_as_resolved": "12%"}, "Young's modulus": {"bar": "missed, with an error in a change of 21% (23% among films), against a bar of 11% and 64% for predicting no change", "least_change_taken_as_resolved": "26%"}, "refractive index": {"bar": "missed, with an error in a change of 4.1% among films, against a bar of 3.5% and 19% for predicting no change", "least_change_taken_as_resolved": "7%"}, "dielectric constant κ": {"bar": "missed, with an error in a change of 37% (45% among films), against a bar of 15% and 90% for predicting no change", "least_change_taken_as_resolved": "57%"}, "Tauc gap": {"bar": "missed, with an error in a change of 23%, against a bar of 9% and 39% for predicting no change", "least_change_taken_as_resolved": "26%"}, "mean bond length": {"bar": "missed, with an error in a change of 2.7% among films, against a bar of 2% and 22% for predicting no change", "least_change_taken_as_resolved": "4%"}, "mean coordination number": {"bar": "missed, with an error in a change of 13% (15% among films), against a bar of 10% and 69% for predicting no change", "least_change_taken_as_resolved": "17%"}}}, "density_g_per_cm3": {"mean": 7.204, "standard_error": 0.046, "cells": 6}, "youngs_modulus_gpa": {"mean": 129.362, "standard_error": 4.791, "cells": 6}, "refractive_index": {"mean": 2.086, "standard_error": 0.013, "cells": 4}, "static_dielectric_constant": {"mean": 18.922, "standard_error": 1.295, "cells": 4}, "tauc_gap_ev": {"mean": 4.427, "standard_error": 0.157, "cells": 4}, "mean_coordination": {"mean": 5.981, "standard_error": 0.048, "cells": 6}, "mean_bond_length_angstrom": {"mean": 2.048, "standard_error": 0.006, "cells": 6}, "formation_energy_ev_per_atom": {"mean": -3.376, "standard_error": 0.006, "cells": 6}, "reuss_lower_bound_on_youngs_modulus_gpa": 117.924, "neighbours": {"Al": {"O": {"number": 4.688, "median_distance_angstrom": 1.812}}, "Hf": {"O": {"number": 6.504, "median_distance_angstrom": 2.102}}, "Mg": {"O": {"number": 5.24, "median_distance_angstrom": 2.048}}, "Nb": {"O": {"number": 5.596, "median_distance_angstrom": 1.971}}, "O": {"Al": {"number": 0.185, "median_distance_angstrom": 1.812}, "Hf": {"number": 1.815, "median_distance_angstrom": 2.102}, "Mg": {"number": 0.323, "median_distance_angstrom": 2.048}, "Nb": {"number": 0.719, "median_distance_angstrom": 1.971}}}, "spectrum": {"note": "Near and below the gap it includes the defect states that so fast a quench leaves.", "photon_energy_ev": [3.4, 3.9, 4.4, 4.9, 5.4, 5.9, 6.4, 6.9, 7.4], "epsilon_2": [0.0, 0.001, 0.033, 0.3, 1.04, 2.028, 2.906, 3.744, 4.351]}, "notes_on_the_results": {"remarks": ["HSE06's highest filled and lowest empty levels at Γ, which may be a defect's, lie 3.98, 4.77, 4.77, 4.10 eV apart in the cells. It puts the six levels on each side of the gap 1.11 eV further apart, on average, than r²SCAN does.", "Tauc's line is fitted to the cells' mean r²SCAN spectrum of independent electrons, raised by that much, where α is 30,000 to 200,000 cm⁻¹. α first reaches 10,000 cm⁻¹ at 4.70 eV and 100,000 cm⁻¹ at 5.35 eV.", "The cells' own indices are 2.121, 2.066, 2.070, 2.085, and those cells' mean density is 7.218 g/cm³."]}, "run_times": ["melt and quench on the learned potential PET-MAD-S 1.6 (with VASP's single points, to correct its pressure), 6 runs (98 to 104 atoms): 3,915 to 9,745 s each on 4 vCPUs (AMD EPYC, Intel Xeon).", "r²SCAN+rVV10 relaxation in VASP, 6 runs (98 to 104 atoms): 303 to 1,002 s each on 16 vCPUs (AMD EPYC, Intel Xeon).", "r²SCAN response to a field in VASP, 4 runs (98 to 104 atoms): 1,710 to 3,295 s each on 16 vCPUs (AMD EPYC).", "r²SCAN+rVV10 force constants in VASP, 4 runs (98 to 104 atoms): 604 to 1,312 s each on 16 vCPUs (AMD EPYC, Intel Xeon).", "r²SCAN+rVV10 elastic constants in VASP, 6 runs (98 to 104 atoms): 1,040 to 1,584 s each on 16 vCPUs (AMD EPYC, Intel Xeon).", "HSE06 levels in VASP, 4 runs (98 to 104 atoms): 202 to 304 s each on 16 vCPUs (AMD EPYC, Intel Xeon).", "r²SCAN optical spectrum in VASP, 4 runs (98 to 104 atoms): 876 to 1,064 s each on 16 vCPUs (AMD EPYC, Intel Xeon)."]}